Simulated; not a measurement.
{"formula": "BaPt2S3", "space_group": "P4_12_12", "property": "point defect", "of": {"defect": "La on Ba's site"}, "method": {"name": "r²SCAN supercell at one k-point, searched from several starting structures in PBEsol, corrected for its size, and set against HSE06's band edges", "program": "VASP 6.6.1, with our DFT code for the band edges and the permittivity, and pydefect 0.10.1 for the correction"}, "notes": ["Charges from +1 to −1 were calculated, in a supercell of 48 atoms whose images lie 9.6 Å apart. There, at one mean-value k-point, away from Γ, VASP relaxed eleven defect structures with PBEsol, and then, with r²SCAN, the best at each charge that the defect held. A relaxation stops, often at its first step in the second functional, once it is predicted to gain under 4 meV more in the first or 8 meV in the second, and that gain is counted. One that runs out of steps may have up to 50 meV left. The size correction (after Kumagai and Oba) uses a static permittivity of 13.5 to 17.0 by axis.", "Only the nearest neighbours are listed, so longer bonds may be left out.", "The remaining notes are on the crystal's structure and ground state.", "The gap in r²SCAN is typically 20 to 30% too narrow, by our tests."], "caution": "Some of these results are doubtful; see the notes after them.", "structure": {"cell": {"a": 6.815, "c": 12.387}, "sites": [["Ba", "4a", 0.1768, 0.1768, 0], ["Pt", "8b", 0.0062, 0.25, 0.3749], ["S", "4a", 0.7444, 0.7444, 0], ["S", "8b", 0.165, 0.256, 0.7461]], "relaxed_in": "r²SCAN", "starting_structure": "a measured one from the Crystallography Open Database"}, "values": {"host_band_gap_eV": 2.07, "stable_charges": [1, 0], "transition_levels": [{"charges": "+1/0", "above_valence_band_eV": 2.02, "below_conduction_band_eV": 0.05, "kind": "shallow donor"}], "formation_energy_with_fermi_level_at_valence_band_top_eV": {"+1": 0.05, "0": 2.07}, "formation_energy_with_fermi_level_in_mid_gap_eV": 1.09, "growth_for_these_energies": {"favours_the_defect": "most", "chemical_potentials_from_elements_at_0_K_eV": {"La": -4.79, "Ba": -3.8}, "in_equilibrium_with": ["solid PtS from the Materials Project", "solid LaPt₅ from the Materials Project", "solid BaLa₂S₄ (structure by analogy)"]}}, "ground_state": {"method": "r²SCAN", "program": "our DFT code", "energy_above_hull_meV_per_atom": 0, "magnetic_order": "none"}, "notes_on_the_results": {"notes": ["Aligned by the mean electrostatic potential, HSE06's valence-band top lies 0.52 eV below r²SCAN's, and its conduction-band bottom 0.34 eV above r²SCAN's, whose gap is 1.21 eV with the supercell's settings. These values leave out spin–orbit coupling, which narrows the ground state's gap by 0.02 eV. Unless it is said below, a deep level stays put while those edges move, so its depth changes by that edge's shift.", "The level (+1/0) is shallow: no deeper state of its electron was found by a search that began in PBEsol, and a hydrogen-like model with a calculated band mass of 0.97 free-electron masses binds it by roughly 0.053 eV.", "At a charge of +1, it has 6 S at 3.05 to 3.23 Å and 2 Pt at 3.42 to 3.45 Å, where Ba had 6 S at 3.19 to 3.52 Å and 2 Pt at 3.52 Å.", "Where La has a partly filled d or f shell, its levels are less sure, since r²SCAN misplaces such a shell. This method can miss carriers that trap themselves on low-spin Co in its oxides, so it may miss one on Pt here, and a shallow level may in truth be deep. At a charge of −1 the extra electrons spread widely from each of the search's usual starting structures that settled in PBEsol, whose conduction band lies too low. So four distorted starting structures were relaxed again at a k-point where that band lies 0.19 eV higher. None gave a settled structure with those electrons localised in the gap. A DX centre isn't ruled out.", "Another form of this crystal is 4 meV per atom lower, so this one may be unstable to a distortion that this supercell can't hold."], "on_the_method": {"known_error": "Twenty donors' levels were 0.15 eV from measured ones on average, but the seven deeper than 0.1 eV were 0.4 off and the worst 1.4; formation energies were 0.5 eV off for Schottky and Frenkel pairs, nearly all in halides, and a like calculation of neutral oxygen vacancies was 0.8 eV off."}}, "run_times": {"this_property": ["Our DFT code, r²SCAN single point (24 atoms, 16 k-points): 16 s on 4 vCPUs (AMD EPYC).", "Our DFT code, HSE06 single point with band energies (24 atoms, 32 k-points, bands at 3 k-points): 3.0 min on 32 vCPUs (AMD EPYC).", "Our DFT code, r²SCAN single point with band energies (24 atoms, 75 k-points, bands at 4 k-points): 16 s on 16 vCPUs (AMD EPYC).", "Our DFT code, r²SCAN DFPT Γ-point phonons, permittivity and Born charges with their ground state (24 atoms, 36 k-points, further k-points of its own for the field's response): 3.7 min on 16 vCPUs (AMD EPYC).", "pydefect, finite-size charge corrections, 9 runs: 3 s each on 4 vCPUs (AMD EPYC), summing to 27 s.", "Its runs, timed or not, include those on the perfect crystal, and any on an element, but not those behind its hull of competing phases."]}}